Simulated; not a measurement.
{"formula": "KNa2VBr6", "space_group": "R3", "property": "relaxed structure and formation energy", "method": {"name": "r²SCAN+U+rVV10 (U = 1 eV on V)", "program": "dft", "known_error": "On oxides and halides with a U in our tests, it missed measured formation enthalpies by 0.03 eV per atom and volumes by 2% on average. Its competing phases and elements may have used any of our builds. Put on one zero, their energies agreed within 0.13 meV per atom in nine of ten, but about one magnetic run in fifty ended in another state."}, "notes": ["A learned potential took the relaxation's first steps, and DFT finished it. No distortion of lower symmetry was looked for, except any that an order of spins or orbitals brings, so the crystal may be unstable against one.", "The hull is built from a list of measured and predicted phases of these elements, in the same method. Most of those were relaxed by a learned potential and then loosely by DFT, which in a few left the potential's cell as it was.", "The energies of the metals with a U, and of O₂, F₂ and Cl₂, each have a shift that is fitted to measured formation enthalpies.", "A label such as Na1 counts that element's sites, in the structure's order.", "The formation energy is relative to bcc K, bcc Na, V's fitted energy and solid Br₂.", "Our list of phases has no other structure of this formula, so none was compared.", "In our tests on five chlorides and bromides, the gap in r²SCAN with a U was up to 1.5 eV too narrow.", "r²SCAN+U+rVV10 can choose the wrong magnetic order, or give one to a crystal that really has none."], "caution": "Some of these results are doubtful; see the notes after them.", "structure": {"cell": {"a": 7.25, "c": 19.616}, "sites": [["K", "3a", 0, 0, 0], ["Na", "3a", 0, 0, 0.189], ["Na", "3a", 0, 0, 0.7041], ["V", "3a", 0, 0, 0.5119], ["Br", "9b", 0.0398, 0.3691, 0.1064], ["Br", "9b", 0.0628, 0.6887, 0.2575]], "relaxed_in": "r²SCAN+U+rVV10 (U = 1 eV on V)", "before_relaxation": {"source": "a calculated one from the Alexandria database", "space_group": "R3", "cell": {"a": 7.412, "c": 20.045}, "sites": [["K", "3a", 0, 0, 0], ["Na", "3a", 0, 0, 0.1931], ["Na", "3a", 0, 0, 0.7088], ["V", "3a", 0, 0, 0.5151], ["Br", "9b", 0.0482, 0.3732, 0.11], ["Br", "9b", 0.0695, 0.6892, 0.2595]]}}, "values": {"formation_energy_eV_per_atom": -1.49, "energy_above_hull_meV_per_atom": 49, "band_gap_eV": 1.44, "gap_is_direct": false, "least_direct_gap_eV": 1.54, "density_g_per_cm3": 3.43, "volume_Å3_per_atom": 29.77, "magnetic_order": "ferromagnetic", "kind_of_order_is_decided_in_this_method": false, "net_moment_μB_per_formula_unit": 2.0, "dimensions_of_bonding": 3, "is_polar": true, "nearest_neighbours_Å": {"V–Br": 2.57, "Na–Br": 2.85, "K–Br": 3.11}, "neighbours": {"K": "6 Br (3 at 3.11 and 3 at 3.29 Å) [KBr₆ octahedron, angles 84 to 99°]", "Na1": "6 Br (3 at 2.85 and 3 at 3.02 Å) [NaBr₆ octahedron, angles 74 to 100°]", "Na2": "6 Br (3 at 2.92 and 3 at 3.02 Å) [NaBr₆ octahedron, angles 72 to 100°]", "V": "6 Br at 2.57 Å [VBr₆ octahedron]", "Br1": "1 V at 2.57 Å, 2 Na at 2.92 and 3.02 Å and 1 K at 3.29 Å", "Br2": "1 V at 2.57 Å, 2 Na at 2.85 and 3.02 Å and 1 K at 3.11 Å"}, "shortest_distances_of_other_pairs_Å": {"K–Na": 3.71, "Na–V": 3.77}, "lowest_mixture_of_other_formulas": [{"formula": "K3V2Br9", "space_group": "P6_3/m", "share_of_atoms": 0.467, "formation_energy_eV_per_atom": -1.456, "structure_is_by_analogy": true}, {"formula": "NaBr", "space_group": "Fm-3m", "share_of_atoms": 0.4, "formation_energy_eV_per_atom": -1.8, "structure_is_from": "the Materials Project"}, {"formula": "VBr3", "space_group": "P-1", "share_of_atoms": 0.133, "formation_energy_eV_per_atom": -1.048, "structure_is_by_analogy": true}], "energy_above_that_mixture_meV_per_atom": 49}, "notes_on_the_results": {"notes": ["Through its 6 Br, Na1 shares edges with 3 V, and corners with 6 Na (Na–Br–Na 120 to 139°). Through its 6 Br, Na2 shares a face with 1 V, and corners with 6 Na (Na–Br–Na 120 to 139°) and 3 V. Through its 6 Br, V shares a face with 1 Na, edges with 3 Na, and corners with 3 Na. That count leaves out K.", "The magnetic order is undecided, since the lowest states are too close to rank with confidence. The spins lie 7.3 Å or more apart and hardly couple, so they would be paramagnetic at all but the lowest temperatures.", "The gap depends on the order: in r²SCAN+U+rVV10 and on the same k-points, another state, with opposed spins and no net moment, has a gap that is 0.11 eV wider.", "Occupations of the d shells' natural orbitals, out of 1 for each spin, with U = 1 eV on V: V, majority 0.99 × 2, 0.31 × 2, 0.13 and minority 0.23 × 2, 0.08, 0.06 × 2.", "The electrons with a U may settle in several states, and this is the lowest that a search found in this cell.", "The band gap is indirect, from a point near k = (0.5, 0.02, 0.1) to Γ. Both edges of the gap belong to the majority spin. The least direct gap within one spin lies at the zone-boundary point k = (0.5, 0, 0.5). Here k is in the reciprocal axes of the conventional cell."]}, "run_times": {"relaxation_and_ground_state": ["The learned potential PET-OMat, first guess at the structure, which DFT may not use (10 atoms): 9 s on 4 vCPUs (Intel Xeon).", "r²SCAN+U+rVV10 single point (10 atoms, 3×3×3 k-mesh, spin-polarised): 80 s on 4 vCPUs (Intel Xeon).", "r²SCAN+U+rVV10 search for the lowest filling of the orbitals, 2 runs (10 atoms, 2×2×2 k-mesh, spin-polarised, light settings): 30 s to 1.9 min each on 4 vCPUs (Intel Xeon).", "r²SCAN+U+rVV10 single point, 6 runs: from 9 s (10 atoms, 25 k-points, light settings) to 25 s (20 atoms, 16 k-points, spin-polarised, light settings) on 4 vCPUs (Intel Xeon), summing to 1.9 min.", "r²SCAN+U+rVV10 single point, 5 runs (spin-polarised): from 10 s (20 atoms, 16 k-points, light settings) to 1.9 min (20 atoms, 100 k-points) on 16 vCPUs (Intel Xeon), summing to 3.0 min.", "r²SCAN+U+rVV10 relaxation (10 atoms, 3×3×3 k-mesh, spin-polarised, 6 steps): 15 s on 16 vCPUs (Intel Xeon).", "r²SCAN+U+rVV10 single point with band energies, 2 runs (10 atoms, 200 k-points, spin-polarised): 23 s (bands at 25 k-points) and 34 s (bands at 41 k-points) on 16 vCPUs (Intel Xeon).", "Together these used 90 vCPU-minutes."]}}